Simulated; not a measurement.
{"formula": "Y4NiMn3O12", "space_group": "P-1", "property": "band gap and magnetic moments under pressure", "method": {"name": "r²SCAN+U (U = 2.4 eV on Ni and 1.7 eV on Mn), from cells of slightly less and more volume with the shape and atoms relaxed, at 0 K", "program": "dft", "known_error": "In our tests of r²SCAN on nine mostly stiff crystals without moments, the gap's dE/d ln V was on average 1.0 eV from the measured one and its dE/dP 7 meV per GPa, though a soft crystal's error per GPa can be many times that, and those tests say nothing of a magnet's slopes."}, "notes": ["The remaining notes are on the crystal's structure and ground state.", "In our tests on oxides, the gap in r²SCAN with a U missed measured ones by 0.5 eV on average, and was about as often too wide as too narrow.", "r²SCAN+U can choose the wrong magnetic order, or give one to a crystal that really has none."], "values": {"gap_slope_with_pressure_meV_per_GPa": -17.9, "gap_slope_with_log_volume_eV": 3.3, "least_direct_gap_slope_with_log_volume_eV": 2.47, "log_moment_slope_with_log_volume": 0.19, "hydrostatic_bulk_modulus_GPa": 184}, "structure": {"cell": {"a": 5.24, "b": 5.618, "c": 7.535, "alpha": 89.95, "beta": 90.64, "gamma": 90.61}, "sites": [["Y", "2i", 0.0197, 0.4227, 0.2454], ["Y", "2i", 0.4815, 0.9285, 0.2486], ["Ni", "1a", 0, 0, 0], ["Mn", "1b", 0, 0, 0.5], ["Mn", "1e", 0.5, 0.5, 0], ["Mn", "1h", 0.5, 0.5, 0.5], ["O", "2i", 0.1069, 0.966, 0.7441], ["O", "2i", 0.2038, 0.6857, 0.0519], ["O", "2i", 0.2059, 0.6799, 0.4424], ["O", "2i", 0.3037, 0.1874, 0.4464], ["O", "2i", 0.3188, 0.2084, 0.0573], ["O", "2i", 0.3882, 0.4617, 0.7591]], "relaxed_in": "r²SCAN+U (U = 2.4 eV on Ni and 1.7 eV on Mn)", "starting_structure": "a calculated one from the Materials Project"}, "ground_state": {"method": "r²SCAN+U", "program": "dft", "energy_above_hull_meV_per_atom": 8, "band_gap_eV": 0.46, "magnetic_order": "ferromagnetic"}, "notes_on_the_results": {"notes": ["With 2% less and more volume (steps of 0.02 in ln V), and the shape and atoms relaxed, in the same magnetic order, the pressure changes by +3.86 and −3.50 GPa, which is a bulk modulus of 184 GPa. Each 1% of volume changes a by 0.34%, b by 0.32% and c by 0.34%, and the angles too.", "The r²SCAN+U gap changes by −66 meV when squeezed and by +66 meV when stretched, so dE/d ln V is 3.30 eV and dE/dP is −17.9 meV per GPa.", "The least direct gap changes by −48 meV when squeezed and by +51 meV when stretched, so its dE/d ln V is 2.47 eV and its dE/dP is −13.4 meV per GPa.", "The integral of the spin density's size, which is 0.69 μB per atom, changes by −0.37% when squeezed and by +0.39% when stretched, so d ln m/d ln V is 0.19. The net moment doesn't change."]}, "run_times": {"this_property": ["r²SCAN+U relaxation in a fixed cell, 9 runs (20 atoms, 180 k-points, spin-polarised): from 30 s (2 steps) to 2.9 min (5 steps) on 16 vCPUs, summing to 18 min.", "r²SCAN+U single point with band energies, 3 runs (20 atoms, 180 k-points, spin-polarised): from 43 s (bands at 70 k-points) to 52 s (bands at 100 k-points) on 16 vCPUs (Intel Xeon), summing to 2.4 min.", "Together these used 5.5 vCPU-hours."]}}